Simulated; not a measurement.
{"formula": "Cs2ReO3Cl3", "space_group": "Pnma", "property": "band gap under pressure", "method": {"name": "r²SCAN+rVV10, from cells of slightly less and more volume with the shape and atoms relaxed, at 0 K", "program": "dft", "known_error": "In our tests of r²SCAN on nine mostly stiff crystals without moments, the gap's dE/d ln V was on average 1.0 eV from the measured one and its dE/dP 7 meV per GPa, though a soft crystal's error per GPa can be many times that."}, "notes": ["The slopes leave out spin–orbit coupling, which can change them.", "The remaining notes are on the crystal's structure and ground state.", "The gap in r²SCAN+rVV10 is typically 20 to 30% too narrow, by our tests."], "caution": "Some of these results are doubtful; see the notes after them.", "values": {"gap_slope_with_pressure_meV_per_GPa": -28.1, "gap_slope_with_log_volume_eV": 0.53, "least_direct_gap_slope_with_log_volume_eV": 0.53, "hydrostatic_bulk_modulus_GPa": 18.7}, "structure": {"cell": {"a": 10.477, "b": 6.896, "c": 12.474}, "sites": [["Cs", "4c", 0.0365, 0.25, 0.1783], ["Cs", "4c", 0.3406, 0.25, 0.9086], ["Re", "4c", 0.3136, 0.25, 0.5658], ["O", "4c", 0.4174, 0.25, 0.6723], ["O", "8d", 0.1356, 0.5541, 0.9915], ["Cl", "4c", 0.118, 0.25, 0.4447], ["Cl", "8d", 0.1767, 0.0164, 0.6691]], "relaxed_in": "r²SCAN+rVV10", "starting_structure": "a calculated one from the Materials Project"}, "ground_state": {"method": "r²SCAN+rVV10", "program": "dft", "energy_above_hull_meV_per_atom": 0, "band_gap_eV": 2.66, "band_gap_with_spin_orbit_eV": 2.57, "magnetic_order": "none"}, "notes_on_the_results": {"notes": ["With 2% less and more volume (steps of 0.02 in ln V), and the shape and atoms relaxed, the pressure changes by +0.40 and −0.35 GPa, which is a bulk modulus of 18.7 GPa. Each 1% of volume changes a by 0.47%, b by 0.31% and c by 0.22%.", "The r²SCAN+rVV10 gap changes by −11 meV when squeezed and by +10 meV when stretched, so dE/d ln V is 0.53 eV and dE/dP is −28.1 meV per GPa.", "The gap stays direct, so the least direct gap has nearly the same slope.", "A slope of under 1 eV in the volume is within the method's error, so even its sign is unsure."]}, "run_times": {"this_property": ["r²SCAN+rVV10 relaxation in a fixed cell, 6 runs (36 atoms, 54 k-points): from 26 s (1 step) to 59 s (6 steps) on 16 vCPUs (AMD EPYC), summing to 4.5 min.", "r²SCAN+rVV10 single point with band energies, 3 runs (36 atoms, 12 k-points): from 13 s (bands at 20 k-points) to 21 s (bands at 21 k-points) on 16 vCPUs (AMD EPYC), summing to 51 s.", "Together these used 86 vCPU-minutes."]}}